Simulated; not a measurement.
{"formula": "TlBiTe2", "space_group": "R-3m", "property": "relaxed structure and ground state", "method": {"name": "SCAN", "program": "VASP 6.6.1", "in_general": "The crystal is relaxed with density functional theory in VASP, a plane-wave PAW code, using SCAN, a meta-GGA functional, with spin. DFT starts from a learned potential's guess (PET-MAD or PET-OMat) where that lies near the starting structure, and from the starting structure too where the guess goes far. A few collinear magnetic orders are tried wherever a moment survives, and the relaxation keeps the starting symmetry unless such an order lowers it. All this is at 0 K, for perfectly ordered crystals, without zero-point energy, spin–orbit coupling, a Hubbard U or long-range dispersion forces. VASP gives the energies, forces and stresses, and our own optimiser moves the atoms and the cell, with the stress corrected for the finite cutoff.", "caveats": ["Spin–orbit coupling, which is left out, may narrow or close this gap. In our tests on 266 insulators with bismuth, pooled over methods from PBE and r²SCAN to hybrids and G₀W₀, it took 0.45 eV off the gap in the median, and up to 1.7."]}, "values": {"volume_Å3_per_atom": 34.91, "density_g_per_cm3": 7.95, "formation_energy_eV_per_atom": -0.253, "band_gap_eV": 0.45, "least_direct_gap_eV": 0.45, "magnetic_order": "none"}, "structure": {"cell": {"a": 4.536, "c": 23.503}, "sites": [["Tl", "3a", 0, 0, 0], ["Bi", "3b", 0, 0, 0.5], ["Te", "6c", 0, 0, 0.2419]], "relaxed_in": "SCAN", "starting_structure": "a calculated one from the Materials Project", "before_relaxation": {"space_group": "R-3m", "cell": {"a": 4.553, "c": 23.891}, "sites": [["Tl", "3a", 0, 0, 0], ["Bi", "3b", 0, 0, 0.5], ["Te", "6c", 0, 0, 0.2407]]}}, "measured": ["Measured at an unlisted temperature: a = 4.527 Å and c = 23.118 Å (Hockings and White, Acta Crystallographica 14, 328, 1961; COD 2310403). The relaxed volume is 2.1% larger. Only the cell is compared, since that entry's coordinates are uncertain."], "notes_on_the_results": {"notes": ["Relaxed TlBiTe₂: space group R-3m, 4 atoms in the primitive cell, 34.91 Å³ per atom, 7.95 g/cm³", "Neighbours: Tl has 6 Te at 3.39 Å [TlTe₆ octahedron, angles 84 to 96°]. Bi has 6 Te at 3.16 Å [BiTe₆ octahedron]. Te has 3 Bi at 3.16 Å and 3 Tl at 3.39 Å.", "Formation energy: −0.253 eV per atom, from hcp Tl (space group P6_3/mmc), rhombohedral Bi (space group R-3m) and trigonal Te (space group P3_121).", "Magnetism: no moments survive from a start with parallel spins.", "Band gap (SCAN): 0.45 eV, direct, at Γ. Spin–orbit coupling, which is left out, may narrow or close this gap. In our tests on 266 insulators with bismuth, pooled over methods from PBE and r²SCAN to hybrids and G₀W₀, it took 0.45 eV off the gap in the median, and up to 1.7."]}, "run_times": {"this_calculation": ["VASP, SCAN single point (4 atoms, 32 k-points, spin-polarised, light settings): 50 s on 4 vCPUs (AMD EPYC).", "The learned potential PET-OMat, finite-difference Hessian to precondition DFT's relaxation, 2 runs (4 atoms): 7 to 8 s each on 4 vCPUs (Intel Xeon).", "VASP, SCAN relaxation, 2 runs (4 atoms): 2.6 min (64 k-points, 4 steps) and 3.2 min (196 k-points, 3 steps) on 4 vCPUs (AMD EPYC).", "VASP, SCAN single point with band energies (4 atoms, 196 k-points, bands at 139 k-points): 6.5 min on 4 vCPUs (AMD EPYC).", "Together these used 53 vCPU-minutes."]}}